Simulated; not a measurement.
{"formula": "Cs2EuI2Cl2", "space_group": "I4/mmm", "property": "refractive index and optical absorption", "method": {"name": "r²SCAN+rVV10 by independent particles, moved to HSE06's gap, without excitons, local fields, phonons or spin–orbit coupling", "program": "dft", "known_error": "We have no test on magnets, and in our tests on 54 other crystals with direct gaps over 1.2 eV, it missed the refractive index measured below the gap by 3% on average."}, "notes": ["Spin–orbit coupling, which is left out, narrows the band gap by an estimated 0.32 eV, and may move the onsets by as much. A solar cell's efficiency could be far from this one.", "The onsets share the error of HSE06's gap. In our tests on three rock-salt chalcogenides of divalent europium, HSE06's gap was 1 to 1.5 eV narrower than the measured one, and we have no test on its other compounds.", "The remaining notes are on the crystal's structure and ground state.", "r²SCAN can make the volume of a compound of divalent Eu 5% too small.", "r²SCAN puts europium's filled 4f states too high, so the real gap may be much wider than r²SCAN's.", "With spin–orbit coupling a gap in r²SCAN+rVV10 is usually too narrow, so it needn't be nearer the real one than the gap without.", "r²SCAN+rVV10 can choose the wrong magnetic order, or give one to a crystal that really has none."], "caution": "Some of these results are doubtful; see the notes after them.", "values": {"refractive_index_at_long_wavelengths": 1.69, "electronic_permittivity": 2.85, "refractive_index_at_589_nm": 1.72, "refractive_index_at_589_nm_by_polarisation": {"across c": 1.71, "along c": 1.73}, "birefringence_at_long_wavelengths": 0.019, "birefringence_at_589_nm": 0.017, "abbe_number": 28, "onset_of_direct_absorption_at_1_per_μm_eV": 3.39, "onset_above_band_gap_eV": 0.0, "onset_of_direct_absorption_at_10_per_μm_eV": 3.98, "direct_absorption_at_589_nm_per_μm": 0, "efficiency_of_an_ideal_solar_cell_0.5_μm_thick_by_direct_absorption_percent": 1.5}, "structure": {"cell": {"a": 5.589, "c": 19.017}, "sites": [["Cs", "4e", 0, 0, 0.3686], ["Eu", "2a", 0, 0, 0], ["I", "4e", 0, 0, 0.1688], ["Cl", "4c", 0, 0.5, 0]], "relaxed_in": "r²SCAN+rVV10", "starting_structure": "a guess, made by putting other elements into another crystal's structure, and relaxing or resizing it with learned potentials"}, "ground_state": {"method": "r²SCAN+rVV10", "program": "dft", "energy_above_hull_meV_per_atom": 19, "magnetic_order": "ferromagnetic", "kind_of_order_is_decided_in_this_method": false}, "notes_on_the_results": {"notes": ["Every transition is moved up by 2.15 eV, which makes the least direct gap 3.39 eV, as in HSE06. That is also its band gap.", "The transition across r²SCAN+rVV10's least direct gap, at Γ, is weak: its Kane energy 2|p|²/m is 0.20 eV, as a mean over polarisations (0.31 across c and 0.00 along c). That is summed over the 2 transitions within about 0.03 eV of the lowest. No transition at that point up to 3.0 eV higher has a mean Kane energy of 1 eV.", "Some polarisation reaches 1 per μm at 3.39 eV, and at 3.73 eV all of them do, a spread of 0.34 eV. By axis, it is first reached at 3.39 eV across c and 3.73 eV along c.", "Up to 10 eV, the mean ε₂, smoothed by 0.1 eV, has peaks of 0.78 at 4.0 eV, 0.30 at 5.7 eV, 3.2 at 8.2 eV and 4.6 at 9.3 eV.", "The shift exceeds the gap that it corrects, so the strength of the absorption near the edge is uncertain. Where that absorption is strong, the index is uncertain too, even at long wavelengths. In a magnet one shift for all transitions is crude, and those within an ion's own shell, which colour many such crystals, are missing. If p, d or f levels of I form a band edge, spin–orbit coupling mixes them, which can brighten a weak or forbidden transition, though not one that parity forbids, and can shrink the spread between polarisations. r²SCAN+rVV10 misplaces the f levels of Eu, so the transitions from or to them are unreliable.", "The remaining notes are on the crystal's structure and ground state.", "The magnetic order is undecided, since the lowest states are too close to rank with confidence."]}, "run_times": {"this_property": ["HSE06 single point with band energies (7 atoms, 32 k-points, bands at 2 k-points, spin-polarised): 47 s on 16 vCPUs (Intel Xeon).", "r²SCAN+rVV10 single point with independent-particle optics (7 atoms, 288 k-points, 107 bands, k·p interpolation between the k-points, spin-polarised): 36 s on 16 vCPUs (Intel Xeon).", "r²SCAN+rVV10 single point with independent-particle optics (7 atoms, 288 k-points, 1 k-point for the optics, 26 empty bands, spin-polarised): 19 s on 16 vCPUs (AMD EPYC).", "Together these used 27 vCPU-minutes."]}}